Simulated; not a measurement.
{"formula": "TlCoCl3", "space_group": "Pbca", "property": "orbital make-up of the electronic states", "method": {"name": "r²SCAN+U (U = 2.3 eV on Co), with Löwdin's projections of the states", "program": "our DFT code", "known_error": "In our tests on eleven compounds of Cr to Ni, VASP's U, which acts on other orbitals than our DFT code's, gave the d states 1 to 9 points more of the valence edge, in one made the lowest empty state another band's, and moved the d states' centre up by up to 0.4 eV and the anion's p down by up to 0.6 in the five where those were compared, while another choice of orbitals often changes a share by 10 to 60% of itself."}, "notes": ["Our DFT code projects the states on free atoms' orbitals, made orthogonal by Löwdin's method, and our own script averages over energy, so counts and shares are approximate.", "A shell's centre is the mean energy of the middle 80% of its filled states, over all its element's atoms, and its marks are the means around their 10% and 90% points. Its count includes its share of the bonds, so a formally empty shell has one too.", "Energies are from the valence-band top, and states are counted down to −12 eV, or −17 for Tl 6s, Tl 6p and Cl 3p. A shell may have gaps between its marks, so its centre is a mean and needn't be a level. Weight in a distant band can pull a mark far out, and the centre too.", "The U lowers the filled states of the shell that it acts on and raises the empty ones, so these figures depend on its size.", "The shares of the highest filled and the lowest empty state are means over any states that are degenerate with them. Those within 0.3 eV can differ, since a flatter band nearby can outweigh that state.", "The rest of the states lies in shells that aren't named, such as most elements' outer s, or in no orbital, as between the atoms. Most metals' empty p shells aren't projected on, so their neighbours' counts and shares take in part of that weight.", "These states are calculated without spin–orbit coupling, which would split Tl 6p.", "The remaining notes are on the crystal's structure and ground state.", "In our tests on five chlorides and bromides, the gap in r²SCAN with a U was up to 1.5 eV too narrow.", "r²SCAN+U can choose the wrong magnetic order, or give one to a crystal that really has none."], "caution": "The crystal's structure or ground state is in some doubt; see the notes after the results.", "structure": {"cell": {"a": 6.058, "b": 13.745, "c": 11.994}, "sites": [["Tl", "8c", 0.2437, 0.1272, 0.0823], ["Co", "8c", 0.0647, 0.6227, 0.7497], ["Cl", "8c", 0.1828, 0.0009, 0.8285], ["Cl", "8c", 0.1832, 0.1223, 0.5888], ["Cl", "8c", 0.1835, 0.2452, 0.8279]], "relaxed_in": "r²SCAN+U (U = 2.3 eV on Co)", "starting_structure": "a calculated one from the Materials Project"}, "values": {"filled_shells": {"Tl 6s": {"electrons_per_atom": 2.0, "centre_eV": -3.0, "lower_mark_eV": -4.5, "upper_mark_eV": -0.7}, "Tl 6p": {"electrons_per_atom": 0.7, "centre_eV": null, "lower_mark_eV": null, "upper_mark_eV": -0.9}, "Co 3d": {"electrons_per_atom": 7.2, "centre_eV": -2.91, "lower_mark_eV": -4.7, "upper_mark_eV": -0.5}, "Cl 3p": {"electrons_per_atom": 5.5, "centre_eV": -1.89, "lower_mark_eV": -4.1, "upper_mark_eV": -0.5}}, "shares_within_0.3_eV_of_the_valence_band_top_percent": {"Cl 3p": 71, "Co 3d": 22, "Tl 6s": 5, "Tl 6p": 1, "the rest": 1}, "shares_within_0.3_eV_of_the_conduction_band_bottom_percent": {"Co 3d": 94, "Cl 3p": 3, "Tl 6p": 1, "the rest": 2}, "shares_of_the_highest_filled_state_percent": {"Cl 3p": 69, "Co 3d": 23, "Tl 6s": 8}, "shares_of_the_lowest_empty_state_percent": {"Co 3d": 95, "Cl 3p": 2, "Tl 6p": 1, "the rest": 2}}, "ground_state": {"method": "r²SCAN+U", "program": "our DFT code", "energy_above_hull_meV_per_atom": 0, "magnetic_order": "antiferromagnetic"}, "notes_on_the_results": {"notes": ["Part of Tl 6p lies far down, among the s bands, which pull its lower mark down to −14.4 eV, and can pull its centre too, which comes out at −5.00 eV, so neither is given as a value.", "The remaining notes are on the crystal's structure and ground state.", "The electrons with a U may settle in several states, and this is the lowest that a search found in this cell."]}, "run_times": {"this_property": ["Our DFT code, r²SCAN+U single point with density of states (40 atoms, 36 k-points, 180-point k-mesh for the density of states, spin-polarised): 4.9 min on 16 vCPUs (AMD EPYC)."]}}